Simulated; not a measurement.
{"formula": "HfRh4Zn3", "space_group": "P4/mmm", "property": "surface energy and work function", "of": {"face": "(1 0 0)", "terminations": ["HfRh2Zn, with Rh2Zn2 at 2.15 Å beneath it as cut", "Rh2Zn2, with HfRh2Zn at 2.15 Å beneath it as cut"]}, "method": {"name": "r²SCAN on a slab", "program": "dft", "known_error": "In our r²SCAN tests, work functions were 0.2 eV too low on average and up to 0.7 (37 faces of 16 crystals), and five elements' mean surface energies within 21% of measurement; compounds' are untested."}, "notes": ["The surface stress is rough: in our test on one face of a metal, it went from 0.8 to 1.9 N/m with the mesh and the thickness.", "The slab's two sides differ, so its energy and stress are their means, and any pair of numbers is in the order of the terminations.", "The slab is bare and stoichiometric. A learned potential (PET-OMat) chose its cut and starting positions, from which r²SCAN relaxed it, with its middle held. A reconstruction may have been missed, and no other thickness was tried.", "The values leave out spin–orbit coupling."], "values": {"mean_surface_energy_J_per_m2": 2.0, "work_function_eV": [4.49, 4.63], "mean_tensile_surface_stress_averaged_over_directions_N_per_m": 2.4, "outer_atoms_move_out_from_slab_middle_A": [{"Hf": -0.03, "Rh": -0.11, "Zn": 0.17}, {"Rh": -0.08, "Zn": 0.0}]}, "structure": {"cell": {"a": 4.305, "c": 6.113}, "sites": [["Hf", "1a", 0, 0, 0], ["Rh", "4i", 0, 0.5, 0.2602], ["Zn", "1b", 0, 0, 0.5], ["Zn", "1c", 0.5, 0.5, 0], ["Zn", "1d", 0.5, 0.5, 0.5]], "relaxed_in": "r²SCAN", "starting_structure": "a calculated one from the Open Quantum Materials Database", "slab": {"atoms": 24, "thickness_A": 12.9, "surface_cell": {"a": 4.31, "b": 6.11, "gamma": 90.0}}}, "ground_state": {"method": "r²SCAN", "program": "dft", "energy_above_hull_meV_per_atom": 0, "magnetic_order": "none"}, "notes_on_the_results": {"notes": ["The cut breaks 22.8 Rh–Zn (2.60 to 2.68 Å), 15.2 Rh–Rh (3.04 Å), 7.6 Hf–Rh (2.68 Å), 7.6 Hf–Zn (3.04 Å) and 7.6 Zn–Zn (3.04 Å) bonds per nm², for the two new faces together."]}, "run_times": {"this_property": ["The learned potential PET-OMat, first guess at the structure, which DFT may not use (8 atoms): 10 s on 4 vCPUs (Intel Xeon).", "The learned potential PET-OMat, screening and relaxations of candidate slabs, 4 runs (at most 112 atoms): from 33 s (1 face) to 3.6 min (13 faces) on 16 vCPUs (AMD EPYC), summing to 5.5 min.", "r²SCAN relaxation in a fixed cell, 6 runs (cell with vacuum): from 31 s (24 atoms, 81 k-points, 4 steps) to 5.1 min (48 atoms, 25 k-points, 5 steps) on 16 vCPUs (Intel Xeon), summing to 11 min.", "r²SCAN single point, 7 runs: from 36 s (16 atoms, 1,064 k-points) to 4.9 min (48 atoms, 56 k-points, cell with vacuum) on 16 vCPUs (Intel Xeon), summing to 13 min.", "r²SCAN single point, 3 runs (8 atoms): from 24 s (1,859 k-points) to 71 s (1,976 k-points) on 4 vCPUs (Intel Xeon), summing to 2.3 min.", "Together these used 8.0 vCPU-hours.", "These runs were for 6 cuts of its faces together."]}}